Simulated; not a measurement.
{"formula": "Hf2PtAl3", "space_group": "R-3m", "property": "surface energy and work function", "of": {"face": "(0 1 -1 2)", "termination": "half a plane of Al, with Hf at 0.92 Å beneath it as cut"}, "method": {"name": "r²SCAN on a slab", "program": "dft", "known_error": "In our r²SCAN tests on four faces of Fe and Ni, work functions were 0.25 to 1.0 eV too low, and Fe's mean surface energy matched measurement; other magnets' are untested."}, "notes": ["The slab was started in the crystal's magnetic order, and no other was tried at the face.", "The surface stress is rough: in our test on one face of a metal, it went from 0.8 to 1.9 N/m with the mesh and the thickness.", "The cut leaves half of one plane on each side, and a face that ends in a whole plane can have very different values.", "The slab is bare and stoichiometric. A learned potential (PET-OMat) chose its cut and starting positions, from which r²SCAN relaxed it. A reconstruction may have been missed, and no other thickness was tried.", "The values leave out spin–orbit coupling."], "caution": "The crystal's structure or ground state is in some doubt; see the notes after the results.", "values": {"surface_energy_J_per_m2": 2.12, "work_function_eV": 4.02, "tensile_surface_stress_averaged_over_directions_N_per_m": 2.4, "outer_atoms_move_out_from_slab_middle_A": {"Al": -0.04}}, "structure": {"cell": {"a": 5.267, "c": 12.598}, "sites": [["Hf", "6c", 0, 0, 0.3742], ["Pt", "3a", 0, 0, 0], ["Al", "9d", 0.5, 0, 0.5]], "relaxed_in": "r²SCAN", "starting_structure": "a calculated one, made by putting other elements into a structure from the Materials Project or the Crystallography Open Database and relaxing it with the learned potential PET-OMat", "slab": {"atoms": 36, "thickness_A": 11.1, "surface_cell": {"a": 5.27, "b": 10.37, "gamma": 90.0}}}, "ground_state": {"method": "r²SCAN", "program": "dft", "energy_above_hull_meV_per_atom": 9, "magnetic_order": "antiferromagnetic", "kind_of_order_is_decided_in_this_method": false}, "notes_on_the_results": {"notes": ["The cut breaks 29.3 Hf–Al (3.02 to 3.07 Å), 7.3 Al–Al (2.63 Å), 7.3 Hf–Hf (3.21 Å), 7.3 Hf–Pt (3.08 Å) and 7.3 Pt–Al (2.59 Å) bonds per nm², for the two new faces together.", "Another cut of this face gives 2.12 J/m², as the mean of its two sides.", "Another cut of this face gives 2.11 J/m², as the mean of its two sides.", "The remaining notes are on the crystal's structure and ground state.", "The crystal lies 9 meV per atom above another structure of this formula, one from our own calculations in space group Ama2.", "The magnetic order is undecided, since the lowest states are too close to rank with confidence. Only some starts reach its moments, and DFT often gives such a metal moments that the real one lacks, so this one's may not be real.", "Spin–orbit coupling takes the ground state's density of states at the Fermi level from 0.35 to 0.46 per eV per atom.", "Spin–orbit coupling takes the ground state's largest spin moment from 0.22 to 0.07 μB."]}, "run_times": {"this_property": ["The learned potential PET-OMat, first guess at the structure, which DFT may not use (12 atoms): 9 s on 4 vCPUs (AMD EPYC).", "The learned potential PET-OMat, screening and relaxations of candidate slabs, 4 runs (at most 96 atoms): from 47 s (1 face) to 3.7 min (12 faces) on 16 vCPUs (AMD EPYC), summing to 6.5 min.", "r²SCAN relaxation in a fixed cell, 4 runs (36 atoms, spin-polarised, cell with vacuum): from 81 s (28 k-points, 5 steps) to 8.9 min (28 k-points, 7 steps) on 16 vCPUs (AMD EPYC), summing to 16 min.", "r²SCAN relaxation in a fixed cell (24 atoms, 49 k-points, spin-polarised, cell with vacuum, 5 steps): 3.0 min on 4 vCPUs (AMD EPYC 9R45).", "r²SCAN single point, 4 runs (36 atoms, spin-polarised, cell with vacuum): from 3.1 min to 5.1 min (both of those: 66 k-points) on 16 vCPUs (AMD EPYC), summing to 16 min.", "r²SCAN single point, 4 runs (spin-polarised): from 3.2 min (12 atoms, 1,188 k-points) to 9.7 min (12 atoms, 1,232 k-points) on 4 vCPUs, summing to 22 min.", "Together these used 12 vCPU-hours.", "These runs were for 5 cuts of its faces together."]}}